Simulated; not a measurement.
{"material": "amorphous DyInO₃ on Si", "family": "amorphous insulators on silicon, germanium and other cubic channels", "design": {"channel": "Si", "host": "In", "guest": "Dy", "share": 0.5, "nitrogen": 0}, "what": "band alignment of amorphous DyInO₃ and Si(001), as the mean of 10 stacks", "method": "A stack is periodic, with two abrupt interfaces on Si(001), and has no native oxide, interlayer, hydrogen or fixed charge. The insulator has just enough extra anions to take the electrons of the faces' cut bonds. The insulator was melted and quenched between the faces by the learned potential PET-MAD, with every mass set to 25 u, under restraints that keep the channel whole, its back bonds free of anions, the anions apart and the film unpolarised. Then r²SCAN relaxed it for up to about eight steps at one k-point, with the channel's inner planes held, and lined up the two sides by the potentials at their atoms. The insulator's edges are medians over 6 cells of the glass alone, which PET-MAD quenched and r²SCAN relaxed. They are from PBE0 with 1/ε∞ of exact exchange, in one snapshot of PET-MAD's zero-point and 300 K vibrations. The channel's edges are HSE06's at r²SCAN's lattice, with the valence edge raised as spin–orbit coupling raises r²SCAN's. The code is our DFT code, but for the channel's lattice and spin–orbit shift and the glass's ε∞, which are VASP's. The optical permittivity is from r²SCAN in VASP.", "check_against_measurements": {"summary": "This method failed its check, against internal photoemission from one group on 12 channels and photoemission from seven groups on silicon. Between channels, a change in the insulator's conduction edge over the channel's valence edge was 0.68 eV off (root mean square), where 0.5 was allowed and predicting no change gives 0.70. A change of insulator was 0.69 eV off for electrons, against 0.64, and 0.87 for holes, against 0.92. Without silica, both were about twice as far off as predicting no change. Against internal photoemission, the conduction edges of insulators other than silica lay 0.5 eV too low on silicon, on average, and 0.5 eV too high on germanium. Barriers for holes were 0.7 eV too high on average, and Al₂O₃'s and HfO₂'s on silicon 0.9 to 2.3 eV too high. Nine of the alloy channels weren't compared, SiGe among them. The channel's gap, which the barrier for electrons subtracts, is unchecked, as are the density, the permittivity and the bonds.", "properties": {}}, "known_limit": "Where our DFT code holds a lanthanide's 4f shell in the core, it uses pslibrary's PAW files with an added f projector. That projector was set by agreement with VASP, so a repeat in VASP isn't wholly independent.", "caveats": ["The potential feels no long-range field, and it sets where the ions near the interface end up, and so the interface's dipole. Melting eight pairs again in r²SCAN moved their mean barriers by up to 0.7 eV, and the standard errors leave that out.", "A stack has a gap if r²SCAN gives it over 0.3 eV at its one k-point. The others are averaged in, and the mean is unsound if they are the majority.", "The learned potential treated Dy as Y. DFT has Dy with its 4f shell in the core, so the edges leave out any 4f levels.", "By our own rule, a cell is partly crystallised if its cations' strongest Bragg peak is over half a perfect crystal's. Glassy ones have 0.15 to 0.4 of it, and some lie between.", "The hybrid's gaps of these glasses can miss those of real films by about 2 eV either way. Silica's is 9.9 eV against a measured 8.9 (Afanas'ev and Stesmans, 2000)."], "against_photoemission": "This very pair wasn't compared. This design may miss by another amount.", "percent_of_stacks_with_a_gap": 60.0, "channel_gap_ev": 1.117, "values": {"electron_barrier_ev": -0.153, "hole_barrier_ev": 2.871, "insulator_gap_ev": 3.835, "density_g_cm3": 7.558, "optical_permittivity": 4.059}, "standard_errors_of_sampling": {"electron_barrier_ev": 0.082, "hole_barrier_ev": 0.076, "insulator_gap_ev": 0.067, "density_g_cm3": 0.039, "optical_permittivity": 0.021}, "standard_deviation_between_stacks_ev": 0.215, "with_the_glass_edges_from": {"r2scan": {"electron_barrier_ev": -0.676, "hole_barrier_ev": 1.945}, "hse06": {"electron_barrier_ev": -0.395, "hole_barrier_ev": 2.626}, "dielectric_dependent_pbe0_at_rest": {"electron_barrier_ev": -0.077, "hole_barrier_ev": 3.002}}, "partly_crystallised_but_counted_with_the_rest": {"stacks": "1 of 10", "cells_of_the_glass": "0 of 6"}, "definitions": "The barrier for holes is the channel's valence edge less the insulator's, and that for electrons is the insulator's conduction edge less the channel's. By our own rule, the glass's valence edge passes over one filled level for every 20 anions, which in oxides usually puts it 0.2 to 0.7 eV under the highest, and with nitrogen can put it further. Its conduction edge passes over up to as many empty levels that are spread over fewer than ten atoms.", "run_times": ["r²SCAN and HSE06 on the channel's crystal in our DFT code (8 atoms): 26 s on 16 vCPUs (Intel Xeon).", "melt, quench and vibrations of the glass with PET-MAD, 6 runs (105 atoms): 1,313 to 1,738 s each on 4 vCPUs (AMD EPYC, Intel Xeon).", "r²SCAN relaxation of the glass in our DFT code, 6 runs (105 atoms): 130 to 475 s each on 16 vCPUs (AMD EPYC, Intel Xeon).", "levels of the glass in our DFT code, once with HSE06 and twice with dielectric-dependent PBE0, 6 runs (105 atoms): 298 to 578 s each on 16 vCPUs (AMD EPYC, Intel Xeon).", "melt and quench of the insulator on the channel with PET-MAD, 10 runs (219 atoms): 497 to 1,605 s each on 16 vCPUs (AMD EPYC, Intel Xeon).", "r²SCAN relaxation of the stack in our DFT code, 10 runs (219 atoms): 129 to 416 s each on 16 vCPUs (AMD EPYC, Intel Xeon)."]}